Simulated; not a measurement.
{"formula": "Cu2SnS3", "space_group": "Cc", "property": "relaxed structure and ground state", "method": {"name": "LAK", "program": "VASP 6.6.1", "in_general": "The crystal is relaxed with density functional theory in VASP, a plane-wave PAW code, using LAK, a meta-GGA functional, with spin. DFT starts from a learned potential's guess (PET-MAD or PET-OMat) where that lies near the starting structure, and from the starting structure too where the guess goes far. A few collinear magnetic orders are tried wherever a moment survives, and the relaxation keeps the starting symmetry unless such an order lowers it. All this is at 0 K, for perfectly ordered crystals, without zero-point energy, spin–orbit coupling, a Hubbard U or long-range dispersion forces. VASP gives the energies, forces and stresses, and our own optimiser moves the atoms and the cell, with the stress corrected for the finite cutoff."}, "caution": "Some of these results are doubtful; see the notes after them.", "values": {"volume_Å3_per_atom": 21.12, "density_g_per_cm3": 4.48, "formation_energy_eV_per_atom": -0.469, "band_gap_eV": 0.08, "least_direct_gap_eV": 0.11, "magnetic_order": "none"}, "structure": {"cell": {"a": 6.762, "b": 11.723, "c": 6.788, "beta": 109.6}, "sites": [["Cu", "4a", 0, 0.0831, 0], ["Cu", "4a", 0.0092, 0.2447, 0.4988], ["Sn", "4a", 0.0185, 0.4083, 0.0125], ["S", "4a", 0.3736, 0.0888, 0.1179], ["S", "4a", 0.3773, 0.2571, 0.6322], ["S", "4a", 0.399, 0.4165, 0.1323]], "relaxed_in": "LAK", "starting_structure": "a measured one from the Crystallography Open Database", "before_relaxation": {"space_group": "Cc", "cell": {"a": 6.656, "b": 11.525, "c": 6.658, "beta": 109.51}, "sites": [["Cu", "4a", 0, 0.0832, 0], ["Cu", "4a", 0.0045, 0.2475, 0.4996], ["Sn", "4a", 0.007, 0.4147, 0.0023], ["S", "4a", 0.3563, 0.0905, 0.0967], ["S", "4a", 0.3751, 0.2679, 0.6327], ["S", "4a", 0.4043, 0.4104, 0.1094]]}}, "measured": ["Measured at an unlisted temperature: a = 6.656 Å, b = 11.525 Å, c = 6.658 Å and β = 109.51° (Kumar et al., Journal of Materials Chemistry A, 2021; COD 7246217). The relaxed volume is 5.3% larger. In the measured cell, the relaxed fractional coordinates put every atom within 0.16 Å of its measured place."], "notes_on_the_results": {"notes": ["Relaxed Cu₂SnS₃: space group Cc, 12 atoms in the primitive cell, 21.12 Å³ per atom, 4.48 g/cm³", "Neighbours: Cu1 has 4 S at 2.34 to 2.38 Å [CuS₄ tetrahedron, angles 105 to 113°]. Cu2 has 4 S at 2.32 to 2.41 Å [CuS₄ tetrahedron]. Sn has 4 S (1 at 2.42, 1 at 2.43 and 2 at 2.53 Å) [SnS₄ tetrahedron, angles 104 to 114°]. S1 has 2 Cu at 2.38 and 2.41 Å and 2 Sn at 2.53 Å. S2 has 3 Cu (1 at 2.34 and 2 at 2.35 Å) and 1 Sn at 2.42 Å. S3 has 3 Cu (1 at 2.32, 1 at 2.34 and 1 at 2.36 Å) and 1 Sn at 2.43 Å. The shortest Cu–Sn distance is 3.79 Å and Cu–Cu 3.84 Å.", "Formation energy: −0.469 eV per atom, from fcc Cu (space group Fm-3m), grey Sn (space group Fd-3m) and orthorhombic S₈ (space group Fddd).", "Magnetism: no moments survive from a start with parallel spins.", "Band gap (LAK): 0.08 eV, indirect, from a point near k = (0, 0.14, 0) to Γ. At their nearest, the two edges' k-points lie 0.07 Å⁻¹ apart. The least direct gap is 0.11 eV, at a point near k = (0, 0.03, 0). Here k is in the reciprocal axes of the conventional cell.", "With the PAW file Sn_sv_GW, LAK's forces can be rough on this run's grid, so the atoms' positions and the cell may be slightly off, and with them the gap and its edges' k-points."], "on_the_method": {"caveats": ["With the PAW file Sn_sv_GW, LAK's forces can be rough on this run's grid, so the atoms' positions and the cell may be slightly off, and with them the gap and its edges' k-points."]}}, "run_times": {"this_calculation": ["VASP, LAK single point (12 atoms, 3×3×3 k-mesh, spin-polarised, light settings): 4.7 min on 4 vCPUs (AMD EPYC).", "VASP, LAK single point, 2 runs (12 atoms): 2.8 min (100 k-points) and 3.3 min (128 k-points) on 16 vCPUs (AMD EPYC).", "The learned potential PET-OMat, finite-difference Hessian to precondition DFT's relaxation (12 atoms): 12 s on 4 vCPUs (AMD EPYC).", "VASP, LAK relaxation (12 atoms, 84 k-points, 16 steps): 28 min on 16 vCPUs (AMD EPYC).", "VASP, LAK single point with band energies (12 atoms, 100 k-points, bands at 222 k-points): 16 min on 16 vCPUs (AMD EPYC).", "Together these used 14 vCPU-hours."]}}